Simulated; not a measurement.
{"formula": "Cs2OsO5", "space_group": "Fmm2", "property": "effective masses", "method": {"name": "r²SCAN+rVV10 without spin–orbit coupling or phonons, as the bare bands' conductivity masses, averaged over each edge's carriers at 300 K", "program": "The DFT code and BoltzTraP2 26.3.1"}, "notes": ["A carrier's mass is the harmonic mean over directions.", "The distance to the next band is the least at one k-point, among the states within 0.1 eV of the edge.", "A density-of-states mass gives the effective density of states at 300 K, and can lie under the conductivity mass where a band isn't parabolic.", "Spin–orbit coupling on its heavy atoms can change the masses markedly.", "Coordinates of k are in the reciprocal axes of the conventional cell.", "The remaining notes are on the crystal's structure and ground state.", "The gap in r²SCAN+rVV10 is typically 20 to 30% too narrow, by our tests."], "caution": "Some of these results are doubtful; see the notes after them.", "values": {"electron_mass_mₑ": 5.0, "electron_masses_by_direction_mₑ": {"along c": 3.4, "along a": 5.6, "along b": 8.3}, "electron_density_of_states_mass_mₑ": 4.4, "effective_density_of_conduction_states_at_300_K_per_cm3": 2.3e+20, "conduction_bottom_at": "zone-boundary point k = (0, 0, 1)", "distance_to_the_next_conduction_band_eV": 0.03, "hole_mass_mₑ": 12, "hole_masses_by_direction_mₑ": {"along a": 11, "along c": 12, "along b": 14}, "hole_density_of_states_mass_mₑ": 8.0, "effective_density_of_valence_states_at_300_K_per_cm3": 5.7e+20, "valence_top_at": "zone-boundary point k = (0, 1, 0)", "distance_to_the_next_valence_band_eV": 0.44}, "structure": {"cell": {"a": 8.793, "b": 10.019, "c": 8.343}, "sites": [["Cs", "8b", 0.25, 0.25, 0], ["Os", "4a", 0, 0, 0.2613], ["O", "4a", 0, 0, 0.4701], ["O", "8c", 0, 0.1806, 0.245], ["O", "8d", 0.1815, 0, 0.1692]], "relaxed_in": "r²SCAN+rVV10", "starting_structure": "a calculated one from the Alexandria database"}, "ground_state": {"method": "r²SCAN+rVV10", "program": "dft", "energy_above_hull_meV_per_atom": 32, "magnetic_order": "none"}, "notes_on_the_results": {"notes": ["The remaining notes are on the crystal's structure and ground state.", "The crystal lies 32 meV per atom above another structure of this formula, one built by analogy with a form of K₂OsO₅, in space group P6_3/m."], "on_the_method": {"known_error": "We have no test on bands as narrow as its electrons' and holes', whose masses depend strongly on the functional, and whose real carriers often hop as small polarons."}}, "run_times": {"this_property": ["r²SCAN+rVV10 single point with band energies (8 atoms, 4×4×4 k-mesh, bands at 64 k-points): 17 s on 4 vCPUs (Intel Xeon).", "r²SCAN+rVV10 single point with band energies, 3 runs (8 atoms, 4×4×4 k-mesh): from 7 s (bands at 250 k-points) to 18 s (bands at 320 k-points) on 16 vCPUs, summing to 33 s.", "BoltzTraP2, band interpolation and Boltzmann transport (8 atoms, 3 bands, 274 irreducible k-points): 3 s on 4 vCPUs (AMD EPYC).", "Together these used 10 vCPU-minutes."]}}